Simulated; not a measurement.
{"formula": "Nb3Ir", "space_group": "Pm-3n", "property": "sound speeds, the Debye temperature, and rough estimates of the thermal conductivity", "method": {"name": "Christoffel's equation for sound, starting from the crystal as relaxed in SCAN", "program": "VASP 6.6.1", "run_in": "SCAN", "by_quantity": ["Debye temperature, longitudinal speed of sound, transverse speed of sound: SCAN, from the elastic constants"], "in_general": "The elastic constants, from strained cells in the ground state's own method, give the speeds and the Debye temperature. Cahill's model gives the conductivity of a glass, and Slack's formula a rough one for the crystal, with no scattering calculated and the anharmonicity guessed from Poisson's ratio. In our test on 51 measured crystals, with r²SCAN's elastic constants, Slack's was typically off by a factor of 2.6, either way. The ground state's own program gives the stresses. Our own scripts fit the elastic constants to them, and apply the published formulas."}, "values": {"longitudinal_sound_speed_of_a_polycrystal_in_km/s": 5.8, "shear_sound_speed_of_a_polycrystal_in_km/s": 3.1, "Debye_mean_of_the_sound_speeds_in_km/s": 3.43, "highest_sound_speed_in_any_direction_in_km/s": 6.32, "lowest_sound_speed_in_any_direction_in_km/s": 2.71, "acoustic_impedance_of_a_polycrystal_in_MRayl": 67.1, "Debye_temperature_from_the_elastic_constants_in_K": 398, "least_lattice_thermal_conductivity_at_300_K_by_Cahill's_model_in_W/(m_K)": 0.9, "lattice_thermal_conductivity_at_300_K_by_Slack's_formula_in_W/(m_K)": null}, "structure": {"cell": {"a": 5.131}, "sites": [["Nb", "6c", 0.25, 0, 0.5], ["Ir", "2a", 0, 0, 0]], "relaxed_in": "SCAN", "starting_structure": "a measured one from the Crystallography Open Database"}, "notes_on_the_results": {"notes": ["Sound, from the elastic constants by VASP's SCAN: in a polycrystal 5.80 km/s lengthwise and 3.10 in shear, from a bulk modulus of 240 GPa, a shear modulus of 112 GPa and a density of 11.58 g/cm³. Its acoustic impedance is 67.1 MRayl.", "The three waves' speeds in km/s are 6.32, 2.71 and 2.71 along a. Over all directions they range from 2.71 to 6.32.", "Debye temperature: 398 K, from a mean speed of 3.43 km/s, which is over the single crystal's directions and weights the slowest waves most.", "Cahill's model gives 0.90 W/(m K) at 300 K for the conductivity that its lattice would have as a glass, which is roughly the least that it could have.", "In SCAN it is a metal, whose electrons carry and scatter heat, so Slack's estimate is left out."]}, "run_times": {"this_calculation": ["The learned potential PET-OMat, finite-difference Hessian to precondition DFT's relaxation, 2 runs (8 atoms): 9 s each on 4 vCPUs (AMD EPYC).", "VASP, SCAN relaxation in a fixed cell for the elastic constants, 2 runs (8 atoms, 13×13×13 k-mesh, 3 steps): 11 to 12 min each on 32 vCPUs.", "Together these used 12 vCPU-hours."]}}